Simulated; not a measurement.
{"formula": "RbTaO3", "space_group": "C2/m", "property": "phonon spectrum", "method": {"name": "harmonic phonons by finite displacements in r²SCAN", "program": "Our DFT code for the forces and phonopy 4.13 for the interpolation, with our own scripts for the force constants and sums", "known_error": "In our tests of r²SCAN, 11 of 136 crystals with a measured structure had an imaginary mode, and in 7 crystals whose lowest mode was at 20i to 73i cm⁻¹, VASP's lay within 9 cm⁻¹ of it."}, "notes": ["The force constants are from frozen waves at 6 distinct wavevectors, on a superlattice that is at least 12 Å across.", "The LO–TO splitting is from Born charges and ε∞ found by perturbation theory in our DFT code with r²SCAN.", "The optical frequencies at Γ are without the shift of the longitudinal modes.", "The zone's boundary is listed only where a wave doubles the cell.", "The dispersion's lines are in the reciprocal axes of the conventional cell, and run from Γ up to the wave that doubles the primitive cell. A point with * is interpolated, which is least sure for the lowest branches, and can make a real mode imaginary. At ζ = 0 the longitudinal modes have their shift for that direction.", "A negative frequency is an imaginary one.", "Wavevectors q are in the reciprocal axes of the conventional cell.", "The values leave out spin–orbit coupling.", "The remaining notes are on the crystal's structure and ground state.", "In a wide-gap oxide of Ti, V, Nb, Ta, Mo or W, the gap in r²SCAN is typically 0 to 15% below the measured edge of absorption, by our tests."], "caution": "Some of these results are doubtful; see the notes after them.", "values": {"has_imaginary_modes": true, "most_imaginary_frequency_cm-1": -15, "most_imaginary_at": "q = (1, 0, 0)", "highest_frequency_cm-1": 903, "optical_frequencies_at_gamma_cm-1": [44, 51, 59, 73, 73, 81, 89, 89, 98, 101, 107, 108, 113, 117, 134, 141, 151, 154, 183, 184, 197, 198, 202, 207, 209, 228, 234, 251, 256, 259, 297, 300, 301, 307, 310, 338, 360, 383, 385, 430, 432, 482, 491, 517, 533, 554, 563, 565, 570, 574, 609, 610, 736, 812, 816, 858, 876], "highest_longitudinal_frequency_at_gamma_cm-1": 881, "frequencies_at_zone_boundary_cm-1": {"q = (1, 0, 0)": [-15, -13, 58, 62, 65, 66, 77, 82, 86, 88, 92, 96, 99, 102, 110, 116, 119, 127, 144, 154, 159, 166, 174, 176, 185, 203, 215, 220, 227, 240, 249, 254, 262, 284, 286, 292, 304, 328, 334, 369, 406, 409, 441, 465, 484, 500, 536, 558, 565, 567, 579, 585, 597, 612, 732, 737, 791, 810, 860, 903], "q = (0, 0, 1/2)": [27, 29, 50, 51, 52, 62, 69, 78, 80, 83, 94, 94, 96, 113, 118, 118, 120, 132, 133, 149, 150, 186, 189, 193, 198, 207, 210, 214, 226, 232, 250, 257, 268, 294, 297, 304, 307, 313, 339, 359, 383, 393, 424, 435, 489, 494, 523, 531, 554, 560, 561, 579, 584, 609, 611, 808, 816, 833, 858, 876], "q = (1/2, 1/2, 1/2)": [29, 32, 52, 58, 62, 69, 72, 73, 86, 89, 92, 97, 99, 105, 111, 117, 118, 138, 146, 149, 168, 174, 178, 179, 195, 198, 214, 230, 237, 240, 254, 263, 274, 280, 286, 297, 317, 321, 336, 370, 380, 401, 436, 457, 493, 494, 529, 537, 563, 574, 575, 588, 596, 606, 674, 766, 799, 829, 871, 878], "q = (1, 0, 1/2)": [31, 31, 37, 47, 73, 74, 76, 81, 86, 87, 87, 98, 101, 108, 114, 115, 123, 124, 145, 154, 158, 165, 175, 182, 187, 200, 214, 219, 226, 245, 246, 254, 260, 277, 293, 298, 301, 324, 332, 368, 406, 408, 448, 454, 489, 502, 534, 548, 556, 576, 584, 589, 593, 614, 711, 752, 791, 809, 864, 901], "q = (1/2, 1/2, 0)": [37, 38, 48, 53, 59, 62, 76, 82, 82, 92, 93, 96, 97, 99, 108, 112, 119, 137, 146, 153, 166, 177, 180, 184, 193, 200, 213, 229, 234, 238, 252, 260, 270, 283, 292, 294, 319, 326, 342, 373, 376, 400, 444, 454, 486, 495, 534, 544, 564, 570, 574, 581, 601, 606, 715, 739, 798, 831, 871, 877]}, "dispersion_cm-1": {"(ζ, 0, 0)": {"ζ = 0": [0, 0, 0, 44, 53, 59, 73, 73, 81, 89, 91, 98, 101, 107, 108, 113, 117, 134, 141, 151, 154, 183, 189, 197, 198, 207, 209, 228, 234, 242, 251, 259, 272, 297, 301, 307, 310, 331, 360, 368, 383, 405, 430, 432, 487, 491, 533, 554, 561, 563, 565, 574, 609, 610, 704, 736, 812, 816, 876, 881], "ζ = 1/2*": [21, 34, 46, 51, 68, 74, 76, 78, 83, 86, 91, 94, 98, 100, 103, 114, 120, 123, 136, 149, 165, 181, 186, 187, 193, 196, 219, 225, 230, 239, 256, 257, 280, 284, 293, 298, 306, 325, 345, 370, 397, 406, 422, 453, 486, 498, 534, 554, 558, 565, 574, 574, 604, 617, 715, 738, 802, 814, 868, 894], "ζ = 1": [-15, -13, 58, 62, 65, 66, 77, 82, 86, 88, 92, 96, 99, 102, 110, 116, 119, 127, 144, 154, 159, 166, 174, 176, 185, 203, 215, 220, 227, 240, 249, 254, 262, 284, 286, 292, 304, 328, 334, 369, 406, 409, 441, 465, 484, 500, 536, 558, 565, 567, 579, 585, 597, 612, 732, 737, 791, 810, 860, 903]}, "(0, ζ, 0)": {"ζ = 0": [0, 0, 0, 44, 51, 59, 73, 74, 81, 89, 89, 98, 101, 107, 109, 113, 117, 134, 141, 151, 154, 184, 187, 197, 198, 202, 207, 210, 228, 234, 256, 259, 283, 300, 301, 307, 310, 338, 360, 361, 383, 385, 432, 482, 491, 491, 517, 533, 563, 565, 570, 574, 609, 610, 710, 736, 812, 846, 858, 876], "ζ = 1/2*": [25, 32, 43, 55, 70, 73, 75, 77, 82, 87, 90, 95, 98, 109, 109, 112, 116, 129, 142, 148, 172, 179, 180, 185, 193, 202, 210, 212, 235, 243, 245, 245, 278, 286, 293, 304, 315, 336, 348, 352, 394, 399, 443, 475, 484, 493, 527, 543, 562, 568, 575, 579, 601, 606, 715, 736, 798, 838, 856, 885], "ζ = 1": [-15, -13, 58, 62, 65, 66, 77, 82, 86, 88, 92, 96, 99, 102, 110, 116, 119, 127, 144, 154, 159, 166, 174, 176, 185, 203, 215, 220, 227, 240, 249, 254, 262, 284, 286, 292, 304, 328, 334, 369, 406, 409, 441, 465, 484, 500, 536, 558, 565, 567, 579, 585, 597, 612, 732, 737, 791, 810, 860, 903]}, "(0, 0, ζ)": {"ζ = 0": [0, 0, 0, 44, 57, 59, 73, 73, 81, 89, 90, 98, 101, 108, 113, 114, 132, 134, 141, 151, 154, 183, 185, 197, 198, 202, 207, 209, 228, 234, 251, 256, 259, 297, 301, 303, 307, 310, 339, 360, 383, 396, 430, 432, 491, 497, 522, 533, 554, 563, 565, 574, 581, 609, 610, 812, 816, 828, 858, 876], "ζ = 1/4*": [17, 19, 39, 46, 54, 58, 70, 74, 83, 84, 93, 96, 101, 107, 114, 121, 124, 134, 137, 150, 151, 185, 187, 195, 198, 207, 209, 210, 227, 233, 251, 256, 264, 295, 299, 304, 307, 312, 339, 359, 383, 395, 426, 434, 490, 495, 523, 532, 554, 562, 562, 577, 582, 609, 610, 810, 816, 831, 858, 876], "ζ = 1/2": [27, 29, 50, 51, 52, 62, 69, 78, 80, 83, 94, 94, 96, 113, 118, 118, 120, 132, 133, 149, 150, 186, 189, 193, 198, 207, 210, 214, 226, 232, 250, 257, 268, 294, 297, 304, 307, 313, 339, 359, 383, 393, 424, 435, 489, 494, 523, 531, 554, 560, 561, 579, 584, 609, 611, 808, 816, 833, 858, 876]}}, "density_of_states": {"bin_width_cm-1": 50, "percent_of_modes": [5, 16, 11, 10, 9, 8, 6, 4, 3, 4, 3, 8, 3, 1, 1, 2, 2, 3, 0], "percent_imaginary": "<0.1"}, "mean_frequency_cm-1": null, "zero_point_energy_meV_per_atom": null, "vibrational_entropy_J_per_K_mol_atoms": null, "isochoric_heat_capacity_J_per_K_mol_atoms": null}, "structure": {"cell": {"a": 9.614, "b": 8.52, "c": 8.169, "beta": 95.06}, "sites": [["Rb", "4g", 0, 0.234, 0], ["Rb", "4i", 0.3382, 0, 0.2608], ["Ta", "4h", 0, 0.1894, 0.5], ["Ta", "4i", 0.2604, 0, 0.6959], ["O", "4i", 0.1227, 0, 0.448], ["O", "4i", 0.3315, 0, 0.909], ["O", "8j", 0.1135, 0.34, 0.3977], ["O", "8j", 0.1197, 0.1672, 0.7111]], "relaxed_in": "r²SCAN", "starting_structure": "a measured one from the Crystallography Open Database"}, "ground_state": {"method": "r²SCAN", "program": "our DFT code", "energy_above_hull_meV_per_atom": 0, "magnetic_order": "none"}, "notes_on_the_results": {"notes": ["There are imaginary modes at 1 of the 6 wavevectors that were calculated. The lowest calculated mode is 15i cm⁻¹ at the zone-boundary point q = (1, 0, 0). It has 59% of its kinetic energy on Rb, 22% on Ta and 18% on O. So the crystal would probably distort at 0 K, unless zero-point motion prevents it. Heat can make such a structure stable, which harmonic phonons can't show.", "The sums over the modes don't count as values, since they need every mode to be real. With every imaginary mode taken as a real one of the same size, the sums over the zone give a mean frequency of 314 cm⁻¹, a zero-point energy of 58.4 meV per atom, and at 298 K an entropy of 25.9 and a heat capacity of 19.9 J/(K·mol of atoms). The lowest gap in the spectrum runs from 503 to 517 cm⁻¹."]}, "run_times": {"this_property": ["Our DFT code, r²SCAN single point, 37 runs (20 atoms, 32 k-points): 18 to 27 s each on 4 vCPUs (AMD EPYC), summing to 14 min.", "Our DFT code, r²SCAN single point, 112 runs (40 atoms, 16 k-points): 11 to 22 s each on 16 vCPUs (AMD EPYC), summing to 29 min.", "Our DFT code, r²SCAN DFPT permittivity and Born charges with their ground state (20 atoms, 32 k-points, further k-points of its own for the field's response): 16 s on 16 vCPUs (AMD EPYC).", "phonopy, phonon spectrum and thermal properties from given force constants (20 atoms): 5 s on 4 vCPUs (AMD EPYC).", "phonopy, phonon density of states from given force constants (20 atoms): 3 s on 4 vCPUs (AMD EPYC).", "phonopy, phonon dispersion from given force constants (20 atoms): 2 s on 4 vCPUs (AMD EPYC).", "Together these used 8.7 vCPU-hours."]}}